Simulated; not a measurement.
{"guest": "Zn", "face": "Al₃Ti(110)", "about": "Zn in place of Ti, from the face inwards. That bears on whether it gathers at the face of a growing film of Al3Ti, or is buried in it. The face was cut from the crystal with a = 3.83, c = 8.61 Å, with Al outermost.", "method": "Plane-wave PAW DFT in VASP 6.6.1, with its usual datasets at 450 eV. rev-vdW-DF2 made the structures, from the proposals of the learned potential PET-MAD. RPBE, BEEF-vdW and r²SCAN+rVV10 are single points on those, with all lengths scaled to each one's own lattice. The face is an ideal one, in a small cell with no other defect, and energies are electronic unless they say otherwise. The slab is Al42Ti12, 10.8 Å thick with its lowest 18 atoms held, in a cell of 0.70 nm² by 24.3 Å. Its k-mesh is 3×3 for structures and 4×4 shifted for energies, which are extrapolated from a Gaussian smearing of 0.2 eV, and have a dipole correction. The slab's runs have no spin, and each state was tested for a magnet from one start in rev-vdW-DF2. Against rev-vdW-DF2's, lengths are +1.0% in RPBE, +0.1% in BEEF-vdW, -0.4% in r²SCAN+rVV10. The guest is counted from solid Zn, and the atom that it replaces from solid Ti, which needn't be in equilibrium with this compound.", "search": "One Ti atom was replaced in each of 2 of its planes. At each site, PET-MAD relaxed 32 starts up to 1.5 Å off the site, and DFT the lowest one or two that stayed within 2.4 Å of it and left the other atoms on theirs. Any structure in which whole planes of the film had slid was set aside, even if lower, since these values are for the unfaulted film. The guest may be lower between the atoms, on top of the face, or where a neighbour has filled the site, none of which is sought here, and nor is any barrier.", "known_errors": ["Our check against measurements, mostly quoted ones, had only lone atoms in pure metals, with no halogen and only two on a lattice site. It added the interstitials' zero-point energies. For the deepest H's energy against the enthalpy of solution in the bulk, in 14 cases (H), rev-vdW-DF2 was off by a mean 0.11 eV (24% of their mean size), and by 21% in the changes between them, which met our mark. The first figure is 42% in RPBE, 52% in BEEF-vdW and 23% in r²SCAN+rVV10. For the face's state against the deepest, beside the enthalpy of segregation, in 15 cases (C, S, Si and H), rev-vdW-DF2 was off by a mean 0.29 eV (23% of their mean size), and by 56% in the changes between them, which missed our mark. The first figure is 25% in RPBE, 25% in BEEF-vdW and 30% in r²SCAN+rVV10. Those on a lattice site were off by 0.70 eV (50%) and 0.75 eV (79%), against measurements that we had marked beforehand as weak.", "In random samples, the differences between a case's states and tops moved by a mean 0.01 eV (1% of their mean size) and at most 0.10 eV, in 174 cases, with two more k-points each way in rev-vdW-DF2. Lone atoms' formation energies then moved by a mean 0.01 eV (1% of their mean size) and at most 0.14 eV, in 171 cases. The Bader charges' grid wasn't tested.", "Our DFT code, a second code with its own datasets, differed on the energies between states and tops by a mean 0.02 eV (1% of their mean size) and at most 0.14 eV, in 122 cases, and in r²SCAN+rVV10 by a mean 0.02 eV (1% of their mean size) and at most 0.15 eV, in 122 cases. It didn't repeat the formation energies.", "On lattice sites, a larger slab moved those differences in rev-vdW-DF2 by a mean 0.11 eV (13% of their mean size) and at most 0.53 eV, in 18 cases, and the formation energies by a mean 0.09 eV (5% of their mean size) and at most 0.59 eV, in 20 cases.", "Between the atoms, a larger slab moved those differences in rev-vdW-DF2 by a mean 0.08 eV (4% of their mean size) and at most 0.37 eV, in 9 cases, and the formation energies by a mean 0.05 eV (4% of their mean size) and at most 0.20 eV, in 9 cases.", "With three times the starts, on the same potential, 1 of 119 states and 1 of 15 tops were new or over 0.05 eV lower."], "sites": [{"site_under_the_outermost_atoms_Å": 1.3, "the_guest_lies": "beside or over the vacancy, rather than in it", "formation_energy_eV": {"rev-vdW-DF2": 1.58, "RPBE": 1.58, "BEEF-vdW": 1.63, "r²SCAN+rVV10": 1.9, "range": "0.32 eV, 19% of their mean size", "signs": "agree"}, "energy_over_that_at_4.0_Å_eV": {"rev-vdW-DF2": -0.13, "RPBE": -0.09, "BEEF-vdW": -0.13, "r²SCAN+rVV10": -0.05, "range": "0.08 eV, of values near zero", "signs": "agree"}, "in_rev-vdW-DF2": {"move_off_the_site_Å": 1.11, "height_over_the_clean_face's_outermost_atoms_Å": -0.14, "nearest_neighbours_Å": {"Al": [2.69, 2.69, 2.69, 2.69, 2.81, 2.81]}, "bader_charge_e": -0.55, "largest_move_of_a_film_atom_Å": 0.21, "it_and_its_neighbours_Å": "Zn 0.00 0.00 -0.14; Al 0.13 2.67 0.14; Al 2.28 -1.39 0.14; Al -2.28 1.39 0.14; Al -0.13 -2.67 0.14; Al -2.31 -1.22 -1.18; Al 2.31 1.22 -1.18"}}, {"site_under_the_outermost_atoms_Å": 4.0, "the_guest_lies": "in the site", "formation_energy_eV": {"rev-vdW-DF2": 1.71, "RPBE": 1.67, "BEEF-vdW": 1.76, "r²SCAN+rVV10": 1.95, "range": "0.28 eV, 16% of their mean size", "signs": "agree"}, "in_rev-vdW-DF2": {"move_off_the_site_Å": 0.31, "height_over_the_clean_face's_outermost_atoms_Å": -3.72, "nearest_neighbours_Å": {"Al": [2.72, 2.72, 2.82, 2.82, 2.82, 2.82, 2.87, 2.94, 3.05, 3.05, 3.05, 3.05]}, "bader_charge_e": -0.53, "largest_move_of_a_film_atom_Å": 0.26, "it_and_its_neighbours_Å": "Zn 0.00 0.00 -3.72; Al 2.40 1.27 -3.95; Al -2.40 -1.27 -3.95; Al 2.24 -1.28 -2.59; Al 0.20 2.58 -2.59; Al -2.25 1.28 -2.59; Al -0.20 -2.58 -2.59; Al 0.00 0.00 -0.85; Al 0.00 0.00 -6.66; Al -0.21 -2.55 -5.38; Al -2.23 1.26 -5.38; Al 0.21 2.55 -5.38; Al 2.23 -1.26 -5.38"}}], "run_times": ["rev-vdW-DF2 single points on a crystal at several volumes in VASP, 3 runs (2 to 4 atoms): 471 to 546 s each on 16 vCPUs (AMD EPYC).", "RPBE single points on a crystal at several volumes in VASP, 3 runs (2 to 4 atoms): 47 to 63 s each on 16 vCPUs (AMD EPYC).", "BEEF-vdW single points on a crystal at several volumes in VASP, 3 runs (2 to 4 atoms): 263 to 553 s each on 16 vCPUs (AMD EPYC, Intel Xeon).", "r²SCAN+rVV10 single points on a crystal at several volumes in VASP, 3 runs (2 to 4 atoms): 160 to 242 s each on 16 vCPUs (AMD EPYC).", "a search with the learned potential PET-MAD, 3 runs (54 atoms): 29 to 58 s each on 16 vCPUs (AMD EPYC, Intel Xeon).", "rev-vdW-DF2 relaxation of a slab in VASP, with the learned potential PET-MAD choosing the steps, 4 runs (54 atoms): 380 to 865 s each on 16 vCPUs (AMD EPYC, Intel Xeon).", "rev-vdW-DF2 single point on a slab in VASP, with Bader's charges by critic2, 3 runs (54 atoms): 487 to 1,061 s each on 16 vCPUs (AMD EPYC).", "RPBE, BEEF-vdW and r²SCAN+rVV10 single points on a slab in VASP, 3 runs (54 atoms): 1,786 to 2,392 s each on 16 vCPUs (AMD EPYC).", "rev-vdW-DF2 test for spin in VASP, 3 runs (54 atoms): 953 to 1,323 s each on 16 vCPUs (AMD EPYC)."]}